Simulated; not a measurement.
{"formula": "Fe", "space_group": "Im-3m", "property": "sound speeds, the Debye temperature, and rough estimates of the thermal conductivity", "method": {"name": "Christoffel's equation for sound, starting from the crystal as relaxed in revPBE+D3", "program": "dft", "run_in": "revPBE+D3", "by_quantity": ["Debye temperature, longitudinal speed of sound, transverse speed of sound: revPBE+D3, from the elastic constants"], "in_general": "The elastic constants, from strained cells in the ground state's own method, give the speeds and the Debye temperature. Cahill's model gives the conductivity of a glass, and Slack's formula a rough one for the crystal, with no scattering calculated and the anharmonicity guessed from Poisson's ratio. In our test on 51 measured crystals, with r²SCAN's elastic constants, Slack's was typically off by a factor of 2.6, either way. The ground state's own program gives the stresses. Our own scripts fit the elastic constants to them, and apply the published formulas."}, "structure": {"cell": {"a": 2.804}, "sites": [["Fe", "2a", 0, 0, 0]], "relaxed_in": "revPBE+D3", "starting_structure": "a measured one from the Crystallography Open Database"}, "values": {"longitudinal_sound_speed_of_a_polycrystal_in_km/s": 6.42, "shear_sound_speed_of_a_polycrystal_in_km/s": 3.47, "Debye_mean_of_the_sound_speeds_in_km/s": 3.85, "highest_sound_speed_in_any_direction_in_km/s": 6.71, "lowest_sound_speed_in_any_direction_in_km/s": 2.95, "acoustic_impedance_of_a_polycrystal_in_MRayl": 54.0, "Debye_temperature_from_the_elastic_constants_in_K": 515, "least_lattice_thermal_conductivity_at_300_K_by_Cahill's_model_in_W/(m_K)": 1.24, "lattice_thermal_conductivity_at_300_K_by_Slack's_formula_in_W/(m_K)": null}, "notes_on_the_results": {"notes": ["Sound, from the elastic constants by the DFT code's revPBE+D3: in a polycrystal 6.42 km/s lengthwise and 3.47 in shear, from a bulk modulus of 212 GPa, a shear modulus of 101 GPa and a density of 8.41 g/cm³. Its acoustic impedance is 54.0 MRayl.", "The three waves' speeds in km/s are 6.06, 3.86 and 3.86 along a. Over all directions they range from 2.95 to 6.71.", "Debye temperature: 515 K, from a mean speed of 3.85 km/s, which is over the single crystal's directions and weights the slowest waves most.", "Cahill's model gives 1.24 W/(m K) at 300 K for the conductivity that its lattice would have as a glass, which is roughly the least that it could have.", "In revPBE+D3 it is a metal, whose electrons carry and scatter heat, so Slack's estimate is left out."]}, "run_times": {"this_calculation": ["revPBE+D3 relaxation in a fixed cell for the elastic constants, 2 runs (1 atom, 33×33×33 k-mesh, spin-polarised, 1 step): 10 s each on 16 vCPUs (AMD EPYC).", "revPBE+D3 relaxation in a fixed cell for the elastic constants (1 atom, 33×33×33 k-mesh, spin-polarised, 1 step): 16 s on 4 vCPUs (Intel Xeon).", "Together these used 6.4 vCPU-minutes."]}}